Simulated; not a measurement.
{"material": "amorphous SiO₂/largely crystalline HfO₂ with an oxide layer of 50% Hg and 50% Mo", "family": "dipole layers between amorphous silica and largely crystalline hafnia", "design": {"dopant": "Mo", "codopant": "Hg", "share": 50}, "added_cations_1e14_per_cm2": {"Hg": 3.63, "Mo": 3.63}, "method": "Learned potentials made this structure. NEP89 quenched the two films, and PET-MAD relaxed them, and then, with every mass set to 25 u, melted the middle of the stack at 5000 K, held it at 3200 K for 4.5 ps, cooled it to 1400 K in 9 ps and then to 100 K, and relaxed it. r²SCAN at 500 eV (PAW, Γ point, dipole correction) then relaxed it for up to 12 steps, towards 0.12 eV/Å. Atoms tagged 0 stayed where the potentials put them, and those tagged 2 moved as one body. The undoped stacks' and crystalline oxides' values were calculated beforehand in the DFT code, with the same PAW files. A threshold shift is the vacuum step of a blank, which is the same stack with a layer of HfO₂, less this stack's.", "check_against_measurements": "This method missed its check: for six elements, differences between mean shifts were 0.32 V off, where 0.25 was allowed and predicting no change gives 0.44. That supports a large change's direction, and not its size. The other quantities are unchecked. No measured shift was compared for Hg. No measured shift was compared for Mo.", "limits": "There is no silicon channel, gate metal or fixed charge, and the layer was put at the interface by hand. The potentials have no explicit long-range electrostatics. PET-MAD's energies favour large dipoles more than r²SCAN's do, so it probably exaggerates differences between layers. The slab's free faces can set its gap. The melt's height is fixed by an assumed volume for each oxide, which the added thickness mostly repeats.", "note": "This is one small glass. Its step scatters from glass to glass by 0.6 to 1.2 V, depending on the layer, so only the mean of many is a prediction. A state's shares are as the DFT code divides it among the atoms, and another division would give other shares.", "zero_of_the_shifts": "The blank only adds HfO₂ to HfO₂, which should shift nothing, yet its vacuum step lies 0.26 ± 0.05 V from that of the stack with no layer, for an unknown cause. So the zero of these shifts is unsure by about that much, and those from the blank were mostly more negative than the measured ones.", "threshold_shift_of_all_cells_V": {"mean": -0.669, "standard_error": 0.073, "cells": 98, "mean_from_the_stack_with_no_layer": -0.416}, "r2SCAN": {"vacuum_step_hafnia_less_silica_eV": -0.117, "slab_gap_eV": 1.607, "highest_filled_state_shares": {"O": 0.95, "Si": 0.01, "Hf": 0.03, "Mo": 0.01, "Hg": 0.0}, "lowest_empty_state_shares": {"O": 0.42, "Si": 0.02, "Hf": 0.0, "Mo": 0.14, "Hg": 0.41}, "threshold_shift_V": -1.56, "largest_force_left_eV_per_angstrom": 0.777, "dopants": {"Hg": {"effective_coordination_number": 2.33, "oxygen_bond_angstrom": 2.054, "share_of_its_oxygens_on_Si": 0.7, "share_of_its_oxygens_on_Hf": 0.0}, "Mo": {"effective_coordination_number": 3.79, "oxygen_bond_angstrom": 1.778, "share_of_its_oxygens_on_Si": 0.19, "share_of_its_oxygens_on_Hf": 0.25}}, "Si_O_Si_bridges": 42, "oxygens_on_one_Si": 12, "O_O_bonds": 0}, "structure_from_the_learned_potentials": {"cell_angstrom": [10.5, 10.5, 30.0], "elements": "O O O O Si O O Si Si Si O O Si O O O O Si Si O O O O O Si Si O Si O O O O O Si Si Si O Si Si Si Si O O O O O O Si O O O O O O O O O O Si Si Si O O Si O O Si O O O Si O O O Hf O O Hf O O O Hf O O Hf O Hf Hf O O O O Hf Hf Hf O O O Hf Hf O O O O O O O Hf Hf Hf Hf O O Hf Hf O O O O Hf O O Hf Hf O Hf O Hf O O O Hf O O O O O O Hf O O O O O O O O O Mo O Hg O O Hg Mo O O Hg Hg Mo O Mo O O O O O O", "tags": "010010111110011101101110100110101000000001110010011010100001000001101110212112121222212221121112211222222211111112221111121121121212121222221211111111111111111111111111", "positions_angstrom": [[6.782, 2.084, 7.501], [9.86, 6.482, 12.786], [2.41, 1.189, 8.298], [6.141, 0.869, 5.262], [9.705, 5.713, 14.214], [6.708, 7.78, 6.53], [9.824, 7.832, 10.595], [10.352, 1.907, 10.989], [10.17, 4.868, 9.756], [5.513, 7.304, 10.768], [10.137, 1.961, 12.57], [4.824, 8.987, 5.382], [7.979, 6.825, 6.948], [5.251, 6.83, 12.298], [4.835, 6.236, 9.731], [0.768, 5.656, 10.666], [10.348, 5.186, 8.183], [2.353, 0.458, 9.743], [8.533, 7.132, 9.852], [9.706, 1.882, 7.904], [1.289, 1.261, 10.648], [5.505, 0.208, 12.38], [8.712, 5.518, 10.066], [5.014, 4.557, 7.698], [5.094, 10.418, 10.854], [10.426, 5.354, 6.568], [1.465, 5.712, 6.116], [0.324, 0.76, 16.205], [2.074, 9.403, 9.367], [2.702, 5.34, 8.394], [10.251, 3.342, 10.245], [10.083, 3.88, 6.011], [0.921, 9.859, 19.494], [9.359, 0.531, 8.738], [7.016, 2.098, 5.888], [4.957, 0.007, 5.99], [5.346, 5.989, 5.44], [6.513, 0.741, 8.358], [1.21, 9.049, 8.022], [5.143, 7.518, 6.05], [9.977, 2.309, 6.357], [6.653, 0.986, 14.709], [4.992, 8.837, 10.511], [3.506, 4.267, 18.675], [9.336, 6.486, 6.072], [7.905, 10.429, 8.377], [3.654, 0.589, 10.636], [2.366, 6.455, 7.267], [0.948, 1.643, 6.022], [7.123, 7.482, 10.524], [6.07, 0.812, 9.901], [7.331, 5.355, 7.137], [0.533, 6.109, 15.097], [8.602, 1.874, 5.548], [3.973, 3.697, 10.062], [1.222, 7.476, 7.812], [6.362, 3.542, 5.488], [3.753, 7.246, 6.913], [2.174, 0.802, 6.702], [0.337, 6.958, 11.588], [5.979, 4.816, 6.418], [10.334, 9.829, 8.297], [5.356, 10.391, 7.587], [4.13, 4.898, 9.015], [1.809, 9.721, 6.674], [9.813, 4.119, 13.94], [0.295, 2.848, 13.802], [3.577, 0.885, 5.882], [9.291, 0.903, 10.302], [1.816, 3.247, 13.39], [0.877, 5.406, 16.566], [8.545, 7.534, 8.268], [7.631, 5.633, 22.912], [7.672, 4.259, 18.834], [2.379, 6.752, 23.209], [2.383, 7.34, 21.0], [0.727, 4.513, 19.197], [9.381, 1.5, 23.21], [9.288, 9.516, 20.85], [7.629, 8.159, 22.72], [4.12, 1.802, 18.944], [4.129, 4.168, 24.309], [4.121, 2.912, 22.726], [5.88, 8.125, 24.672], [2.379, 1.503, 23.21], [9.906, 5.355, 17.216], [5.881, 6.751, 23.204], [4.129, 9.418, 24.307], [2.382, 5.318, 24.738], [3.713, 5.434, 14.915], [6.446, 7.551, 17.175], [0.626, 8.158, 22.722], [7.715, 8.2, 20.577], [2.309, 0.751, 18.989], [4.002, 3.209, 20.48], [5.883, 5.317, 24.732], [0.628, 2.909, 22.728], [8.278, 9.205, 18.656], [5.659, 0.547, 19.312], [5.881, 1.501, 23.208], [9.38, 2.873, 24.68], [2.377, 8.125, 24.678], [5.88, 0.065, 24.735], [2.381, 0.067, 24.736], [4.129, 0.386, 22.916], [7.629, 2.909, 22.724], [2.438, 4.411, 20.996], [9.39, 5.503, 19.149], [7.584, 3.052, 20.492], [0.626, 3.163, 20.638], [4.326, 8.197, 20.587], [9.417, 1.728, 21.066], [5.75, 4.268, 20.439], [0.63, 9.414, 24.307], [7.63, 9.413, 24.305], [9.381, 0.064, 24.737], [9.304, 4.198, 20.776], [9.672, 0.573, 17.269], [5.958, 7.009, 21.128], [9.49, 0.471, 19.334], [0.47, 6.993, 19.184], [7.63, 0.384, 22.918], [2.301, 5.822, 19.346], [6.016, 5.617, 18.895], [9.379, 8.122, 24.675], [0.456, 8.284, 20.634], [5.819, 8.909, 14.609], [7.632, 4.167, 24.305], [5.77, 1.772, 21.055], [9.379, 5.316, 24.734], [2.878, 8.317, 15.874], [0.63, 4.166, 24.311], [2.38, 1.751, 20.964], [5.879, 2.876, 24.676], [3.739, 9.831, 19.529], [0.63, 0.382, 22.917], [0.632, 5.631, 22.918], [2.379, 2.876, 24.682], [9.382, 6.75, 23.205], [4.121, 8.161, 22.722], [5.281, 5.153, 17.115], [4.129, 5.635, 22.917], [7.689, 6.737, 19.192], [6.086, 10.382, 17.431], [1.848, 0.662, 16.931], [3.099, 9.818, 13.604], [2.122, 6.166, 17.324], [8.272, 6.118, 14.824], [7.292, 9.045, 17.093], [0.569, 1.855, 19.093], [6.757, 6.548, 13.623], [4.104, 0.393, 15.624], [1.732, 4.021, 16.327], [8.812, 9.689, 13.206], [3.66, 4.482, 16.481], [6.069, 9.433, 20.443], [9.366, 6.945, 21.124], [2.724, 6.604, 13.577], [2.845, 3.511, 11.705], [5.35, 0.016, 14.263], [4.244, 6.782, 19.217], [2.544, 9.853, 15.262], [8.267, 9.114, 15.691], [0.661, 9.991, 15.165], [7.59, 1.401, 19.261], [0.168, 1.991, 15.166], [4.162, 2.946, 16.04], [1.667, 7.64, 12.168]]}, "structure_after_r2SCAN": {"cell_angstrom": [10.5, 10.5, 30.0], "elements": "O O O O Si O O Si Si Si O O Si O O O O Si Si O O O O O Si Si O Si O O O O O Si Si Si O Si Si Si Si O O O O O O Si O O O O O O O O O O Si Si Si O O Si O O Si O O O Si O O O Hf O O Hf O O O Hf O O Hf O Hf Hf O O O O Hf Hf Hf O O O Hf Hf O O O O O O O Hf Hf Hf Hf O O Hf Hf O O O O Hf O O Hf Hf O Hf O Hf O O O Hf O O O O O O Hf O O O O O O O O O Mo O Hg O O Hg Mo O O Hg Hg Mo O Mo O O O O O O", "tags": "010010111110011101101110100110101000000001110010011010100001000001101110212112121222212221121112211222222211111112221111121121121212121222221211111111111111111111111111", "positions_angstrom": [[6.782, 2.084, 7.501], [9.856, 6.748, 12.702], [2.41, 1.189, 8.298], [6.141, 0.869, 5.262], [9.781, 5.92, 14.092], [6.708, 7.78, 6.53], [9.824, 7.943, 10.499], [10.354, 1.939, 10.966], [10.182, 4.932, 9.771], [5.513, 7.337, 10.738], [10.113, 1.953, 12.608], [4.824, 8.987, 5.382], [7.979, 6.825, 6.948], [5.273, 6.913, 12.28], [4.814, 6.245, 9.74], [0.774, 5.756, 10.651], [10.348, 5.186, 8.183], [2.341, 0.458, 9.74], [8.533, 7.179, 9.846], [9.706, 1.882, 7.904], [1.272, 1.264, 10.654], [5.565, 0.308, 12.295], [8.727, 5.57, 10.095], [5.014, 4.557, 7.698], [5.077, 10.446, 10.798], [10.426, 5.354, 6.568], [1.465, 5.712, 6.116], [0.663, 1.125, 16.132], [2.073, 9.407, 9.368], [2.702, 5.34, 8.394], [10.282, 3.408, 10.326], [10.083, 3.88, 6.011], [1.179, 10.223, 19.274], [9.359, 0.531, 8.738], [7.016, 2.098, 5.888], [4.957, 0.007, 5.99], [5.346, 5.989, 5.44], [6.513, 0.741, 8.358], [1.21, 9.049, 8.022], [5.143, 7.518, 6.05], [9.977, 2.309, 6.357], [7.099, 1.374, 14.327], [4.984, 8.873, 10.473], [3.765, 4.638, 18.371], [9.336, 6.486, 6.072], [7.905, 10.429, 8.377], [3.635, 0.619, 10.642], [2.366, 6.455, 7.267], [0.948, 1.643, 6.022], [7.112, 7.53, 10.486], [6.059, 0.86, 9.886], [7.331, 5.355, 7.137], [0.682, 6.266, 14.852], [8.602, 1.874, 5.548], [4.047, 3.651, 10.005], [1.222, 7.476, 7.812], [6.362, 3.542, 5.488], [3.753, 7.246, 6.913], [2.174, 0.802, 6.702], [0.361, 7.122, 11.497], [5.979, 4.816, 6.418], [10.334, 9.829, 8.297], [5.356, 10.391, 7.587], [4.13, 4.898, 9.015], [1.809, 9.721, 6.674], [9.894, 4.338, 13.648], [0.362, 3.081, 13.707], [3.577, 0.885, 5.882], [9.273, 0.947, 10.306], [1.875, 3.244, 13.235], [1.106, 5.615, 16.34], [8.545, 7.534, 8.268], [7.875, 5.997, 22.636], [7.886, 4.61, 18.598], [2.623, 7.116, 22.932], [2.618, 7.709, 20.699], [0.974, 4.883, 18.935], [9.625, 1.865, 22.933], [9.499, 9.861, 20.546], [7.872, 8.524, 22.443], [4.389, 2.165, 18.689], [4.373, 4.533, 24.032], [4.365, 3.276, 22.449], [6.123, 8.489, 24.395], [2.622, 1.868, 22.934], [10.119, 5.56, 16.957], [6.125, 7.115, 22.927], [4.372, 9.782, 24.03], [2.626, 5.682, 24.462], [3.943, 5.818, 14.717], [6.786, 7.984, 16.795], [0.87, 8.523, 22.446], [7.942, 8.518, 20.316], [2.589, 1.112, 18.85], [4.261, 3.568, 20.244], [6.126, 5.681, 24.456], [0.871, 3.274, 22.451], [8.515, 9.518, 18.302], [5.929, 0.916, 19.062], [6.124, 1.865, 22.932], [9.624, 3.238, 24.404], [2.621, 8.49, 24.402], [6.123, 0.429, 24.459], [2.624, 0.431, 24.46], [4.373, 0.75, 22.64], [7.873, 3.273, 22.448], [2.7, 4.778, 20.695], [9.624, 5.846, 18.878], [7.839, 3.398, 20.233], [0.868, 3.544, 20.375], [4.569, 8.553, 20.318], [9.651, 2.1, 20.789], [5.989, 4.615, 20.222], [0.873, 9.778, 24.031], [7.874, 9.778, 24.029], [9.624, 0.428, 24.46], [9.547, 4.562, 20.5], [9.933, 0.812, 17.056], [6.201, 7.34, 20.812], [9.752, 0.83, 19.136], [0.696, 7.363, 18.887], [7.874, 0.748, 22.642], [2.529, 6.205, 19.072], [6.253, 5.97, 18.715], [9.622, 8.486, 24.398], [0.693, 8.622, 20.366], [6.193, 9.286, 14.557], [7.875, 4.531, 24.028], [6.023, 2.11, 20.758], [9.622, 5.68, 24.458], [3.192, 8.81, 16.076], [0.874, 4.53, 24.035], [2.635, 2.107, 20.699], [6.122, 3.241, 24.4], [4.022, 10.192, 19.256], [0.874, 0.747, 22.641], [0.875, 5.995, 22.642], [2.622, 3.24, 24.405], [9.625, 7.114, 22.929], [4.365, 8.525, 22.446], [5.549, 5.582, 16.878], [4.372, 5.999, 22.641], [7.916, 7.105, 18.872], [6.401, 10.755, 17.079], [2.175, 1.075, 16.745], [3.273, 9.716, 13.557], [2.31, 6.478, 17.033], [8.349, 6.221, 14.759], [7.606, 9.456, 16.752], [0.813, 2.215, 18.838], [6.81, 6.623, 13.572], [4.362, 0.848, 15.255], [2.013, 4.275, 16.081], [9.213, 10.861, 13.887], [3.952, 4.835, 16.297], [6.332, 9.776, 20.146], [9.598, 7.297, 20.828], [2.827, 6.867, 13.395], [2.926, 3.573, 11.612], [5.718, 0.363, 14.126], [4.471, 7.161, 18.926], [2.843, 10.15, 15.163], [8.687, 9.463, 15.268], [0.958, 10.41, 14.995], [7.849, 1.746, 18.973], [0.221, 2.325, 15.113], [4.531, 3.346, 15.805], [1.7, 7.837, 11.988]]}, "run_times": ["melt and quench of 2 cells with the learned potential PET-MAD, 64 runs (168 atoms): 3,523 to 6,731 s each on 4 vCPUs (AMD EPYC, Intel Xeon).", "r²SCAN relaxation, 121 runs (168 atoms): 166 to 1,417 s each on 16 vCPUs (AMD EPYC, Intel Xeon).", "HSE06 single point, 3 runs (168 atoms): 482 to 1,076 s each on 16 vCPUs (AMD EPYC, Intel Xeon)."]}